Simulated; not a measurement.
{"formula": "K2AsTe2", "space_group": "Pnma", "property": "Bader charges", "method": {"name": "r²SCAN+rVV10, with Bader's analysis of the density", "program": "our DFT code", "known_error": "In our tests on over 100 crystals, our DFT code's and VASP's mean charges of an element differed by 0.01 e in the median, and by about 0.3 e at most, in perchlorates, where our DFT code's match a calculation with all the electrons."}, "notes": ["Sites are numbered by element in the order of the structure's list, and are given only where an element's atoms differ by 0.05 e or more.", "A Bader charge is not an oxidation state: in a salt it's usually smaller, and in an alloy it also counts how the atoms share the space.", "Our own script averages the atoms' charges, and gives any maximum of the density on a bond between two like atoms of a non-metal or metalloid to those atoms.", "The values leave out spin–orbit coupling.", "The remaining notes are on the crystal's structure and ground state.", "The gap in r²SCAN+rVV10 is typically 20 to 30% too narrow, by our tests."], "structure": {"cell": {"a": 19.789, "b": 8.268, "c": 9.015}, "sites": [["K", "4c", 0.0431, 0.25, 0.0812], ["K", "4c", 0.1889, 0.25, 0.5008], ["K", "4c", 0.2153, 0.25, 0.8981], ["K", "4c", 0.4426, 0.25, 0.9249], ["As", "4c", 0.3483, 0.25, 0.312], ["As", "4c", 0.387, 0.25, 0.575], ["Te", "8d", 0.0807, 0.0043, 0.7399], ["Te", "8d", 0.1797, 0.5071, 0.1855]], "relaxed_in": "r²SCAN+rVV10", "starting_structure": "a measured one from the Crystallography Open Database"}, "values": {"mean_charges_e": {"K": 0.8, "As": -0.05, "Te": -0.78}, "charges_of_unlike_sites_e": {"As1": -0.01, "As2": -0.09}, "mean_basin_volumes_Å3": {"K": 23.2, "As": 28.3, "Te": 53.6}}, "ground_state": {"method": "r²SCAN+rVV10", "program": "our DFT code", "energy_above_hull_meV_per_atom": 0, "magnetic_order": "none"}, "run_times": {"this_property": ["Our DFT code, r²SCAN+rVV10 single point with Bader charges (40 atoms, 24 k-points): 75 s on 16 vCPUs (Intel Xeon)."]}}